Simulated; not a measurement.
{"formula": "MnGeP2", "space_group": "I-42d", "property": "the gap and the moments in a hybrid functional", "method": {"name": "a hybrid functional, starting from the crystal as relaxed in r²SCAN", "program": "dft", "settings": {"hybrid": "PBE0"}, "run_in": "PBE0", "as_run": ["The DFT code calculated the crystal as relaxed in r²SCAN, with no atom moved and in its magnetic order, in PBE0, which has 25% exact exchange at every range, with the rest of exchange and correlation from PBE."], "in_general": "Bands and any moments are made self-consistent in the hybrid from the ground state's magnetic order, with atoms held and without spin–orbit coupling. The less a crystal screens, the more exact exchange it needs. In our tests against 125 nonmagnetic solids' measured gaps, HSE06 was mostly nearer where PBE0 gave under 5 eV, which averaged 0.5 too wide. PBE0 was nearer above. Beyond 6.5 eV both fell short. The DFT code gives the levels and the moments, and our own scripts find the band edges among them."}, "notes": ["The DFT code calculated the crystal as relaxed in r²SCAN, with no atom moved and in its magnetic order, in PBE0, which has 25% exact exchange at every range, with the rest of exchange and correlation from PBE."], "structure": {"cell": {"a": 5.578, "c": 10.585}, "sites": [["Mn", "4a", 0, 0, 0], ["Ge", "4b", 0, 0, 0.5], ["P", "8d", 0.2631, 0.25, 0.125]], "relaxed_in": "r²SCAN", "starting_structure": "a calculated one from the Alexandria database"}, "values": {"band_gap_by_PBE0_in_eV": 2.5}, "notes_on_the_results": {"notes": ["Band gap (PBE0): 2.50 eV, indirect, from Γ to the zone-boundary point k = (0, 0, 1). The least direct gap is 3.03 eV, at a point near k = (0.16, 0.02, 1). r²SCAN's own gap is 1.11 eV, and its least direct gap is 1.41 eV. Here k is in the reciprocal axes of the conventional cell.", "Moments in PBE0: Mn 4.11 (3.91 before) μB, with a net moment of 0.00 μB per formula unit."]}, "run_times": {"this_calculation": ["PBE0 single point with band energies (8 atoms, 75 k-points, bands at 6 k-points, spin-polarised): 71 s on 16 vCPUs (AMD EPYC)."]}}